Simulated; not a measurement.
{"formula": "TmPO4", "space_group": "I4_1/amd", "property": "relaxed structure and ground state", "method": {"name": "revPBE+D3", "program": "our DFT code", "in_general": "The crystal is relaxed with density functional theory in our DFT code, a plane-wave PAW code, using revPBE+D3, with spin. That is revPBE, a GGA functional, with the D3(BJ) correction for dispersion forces. DFT starts from a learned potential's guess (PET-MAD or PET-OMat) where that lies near the starting structure, and from the starting structure too where the guess goes far. A few collinear magnetic orders are tried wherever a moment survives, and the relaxation keeps the starting symmetry unless such an order lowers it. All this is at 0 K, for perfectly ordered crystals, without zero-point energy, spin–orbit coupling or a Hubbard U.", "caveats": ["Holding 4f in the core can leave false steps in formation energy against La and Lu, which keep it in the valence. We haven't measured them in revPBE+D3. A frozen 4f shell overstates the lanthanides' contraction. In our r²SCAN tests against measured cells, insulators' volumes were typically 2% too large with Pr or Nd and 1 to 2% too small with Dy to Tm, against 0.5% too large with Y, La or Lu.", "Our PAW files hold the 4f electrons of Tm in the core, as those of a trivalent ion, so its 4f moments and levels are left out unless a method treats that shell by name."]}, "notes": ["Tm is calculated as trivalent, with its 4f electrons held in the core, so their moment and levels are left out. Its PAW file is pslibrary's, regenerated by Quantum ESPRESSO 7.5's atomic code with an added f projector that was set by agreement with VASP.", "Holding 4f in the core can leave false steps in formation energy against La and Lu, which keep it in the valence. We haven't measured them in revPBE+D3. A frozen 4f shell overstates the lanthanides' contraction. In our r²SCAN tests against measured cells, insulators' volumes were typically 2% too large with Pr or Nd and 1 to 2% too small with Dy to Tm, against 0.5% too large with Y, La or Lu."], "structure": {"origin_choice": 2, "cell": {"a": 6.825, "c": 5.988}, "sites": [["Tm", "4a", 0, 0.75, 0.125], ["P", "4b", 0, 0.25, 0.375], ["O", "16h", 0, 0.0727, 0.2126]], "relaxed_in": "revPBE+D3", "starting_structure": "a measured one from the Crystallography Open Database", "before_relaxation": {"space_group": "I4_1/amd", "origin_choice": 2, "cell": {"a": 6.829, "c": 5.98}, "sites": [["Tm", "4a", 0, 0.75, 0.125], ["P", "4b", 0, 0.25, 0.375], ["O", "16h", 0, 0.072, 0.213]]}}, "values": {"volume_Å3_per_atom": 11.62, "density_g_per_cm3": 6.29, "formation_energy_eV_per_atom": -3.017, "band_gap_eV": 6.21, "least_direct_gap_eV": 6.21, "magnetic_order_without_4f_moments": "none"}, "measured": ["Measured at an unlisted temperature: a = 6.829 Å and c = 5.980 Å (Ni et al., American Mineralogist 80, 21, 1995; COD 9001659). The relaxed volume is the same. In the measured cell, the relaxed fractional coordinates put every atom within 0.01 Å of its measured place."], "notes_on_the_results": {"notes": ["Relaxed TmPO₄: space group I4_1/amd, 12 atoms in the primitive cell, 11.62 Å³ per atom, 6.29 g/cm³", "Neighbours: Tm has 8 O (4 at 2.26 and 4 at 2.36 Å) [distorted TmO₈ triangular dodecahedron]. P has 4 O at 1.55 Å. O has 1 P at 1.55 Å and 2 Tm at 2.26 and 2.36 Å. The shortest Tm–Tm distance is 3.73 Å.", "Formation energy: −3.017 eV per atom, from hcp Tm (space group P6_3/mmc), black P (space group Cmce; measured enthalpies start from red P or else from white P, which lies higher) and O₂ molecules.", "Magnetism: no moments survive from a start with parallel spins. Tm's 4f moment is left out, since its 4f electrons are held in the core.", "Band gap (revPBE+D3): 6.21 eV, direct, at Γ."]}, "run_times": {"this_calculation": ["Our DFT code, revPBE+D3 single point, 2 runs (12 atoms): 4 s (256 k-points) and 5 s (4×4×4 k-mesh, spin-polarised) on 4 vCPUs (AMD EPYC).", "Our DFT code, revPBE+D3 relaxation (12 atoms, 4×4×4 k-mesh, 7 steps): 10 s on 4 vCPUs (AMD EPYC).", "Our DFT code, revPBE+D3 single point with band energies, 2 runs (12 atoms, 4×4×4 k-mesh): 2 s (bands at 3 k-points) and 4 s (bands at 50 k-points) on 4 vCPUs (AMD EPYC).", "s-dftd3, D3 dispersion energies at several volumes (12 atoms): 1 s on 4 vCPUs (Intel Xeon).", "Together these used 1.7 vCPU-minutes."]}}